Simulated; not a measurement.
{"formula": "CoIr3", "space_group": "R-3m", "property": "band gap", "method": {"name": "HSE06, without phonons or spin–orbit coupling", "program": "dft", "known_error": "In our tests HSE06 closed several narrow gaps, of up to 0.3 eV, and an optical one of 0.75 eV. A zero can also be false where the real crystal has a lower symmetry."}, "notes": ["The remaining notes are on the crystal's structure and ground state.", "r²SCAN puts the magnetic metals Cr, Fe and Co too low in energy beside many of their compounds, so one that has been made can seem unstable, most of all where that element is among its competing phases.", "r²SCAN can give a metal moments that are too large, or that the real one lacks, and can choose the wrong order."], "caution": "The crystal's structure or ground state is in some doubt; see the notes after the results.", "structure": {"cell": {"a": 2.689, "c": 25.881}, "sites": [["Co", "3a", 0, 0, 0], ["Ir", "3b", 0, 0, 0.5], ["Ir", "6c", 0, 0, 0.2534]], "relaxed_in": "r²SCAN", "starting_structure": "a calculated one from the Alexandria database"}, "values": {"band_gap_eV": 0.0}, "ground_state": {"method": "r²SCAN", "program": "dft", "energy_above_hull_meV_per_atom": 31, "band_gap_eV": 0.0, "band_gap_with_spin_orbit_eV": 0.0, "magnetic_order": "ferromagnetic", "kind_of_order_is_decided_in_this_method": false}, "notes_on_the_results": {"notes": ["Neither spin has a gap at the Fermi level in HSE06.", "The remaining notes are on the crystal's structure and ground state.", "Another structure of this formula, one built by analogy with a form of NiIr₃, in space group I4/mmm, lies 29 meV per atom below the crystal.", "The magnetic order is undecided, since the lowest states are too close to rank with confidence."]}, "run_times": {"this_property": ["HSE06 single point with band energies (4 atoms, 432 k-points, bands at 9 k-points, spin-polarised): 44 s on 16 vCPUs (Intel Xeon).", "HSE06 single point (4 atoms, 432 k-points, spin-polarised): 39 s on 16 vCPUs (Intel Xeon).", "Together these used 22 vCPU-minutes."]}}